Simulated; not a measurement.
{"formula": "Mg2Nb2Ir3", "space_group": "R-3m", "property": "Mössbauer parameters", "of": {"nucleus": "193Ir"}, "method": {"name": "r²SCAN", "program": "dft", "known_error": "These runs use's own PAW data, which differ from the ground state's."}, "notes": ["Spin–orbit coupling is left out, which can move the gradients at and beside Ir. In our tests it moved some heavy elements' by next to nothing, and Bi's in Bi₂Se₃ by over half."], "caution": "Some of these results are doubtful; see the notes after them.", "values": {"sites": {"Ir1": {"isomer_shift_mm_per_s": 0.56, "quadrupole_splitting_mm_per_s": -0.84, "Vzz_1e21_V_per_m2": -5.42, "asymmetry": 0, "Vzz_axis": "along c (towards a neighbouring Mg)"}, "Ir2": {"isomer_shift_mm_per_s": 1.68, "quadrupole_splitting_mm_per_s": 0.23, "Vzz_1e21_V_per_m2": 1.52, "asymmetry": 0, "Vzz_axis": "along c (along its bonds to Mg and Nb)"}}, "mean_isomer_shift_mm_per_s": 1.31}, "structure": {"cell": {"a": 4.449, "c": 21.589}, "sites": [["Mg", "6c", 0, 0, 0.1324], ["Nb", "6c", 0, 0, 0.3837], ["Ir", "3a", 0, 0, 0], ["Ir", "6c", 0, 0, 0.262]], "relaxed_in": "r²SCAN", "starting_structure": "a calculated one from the Alexandria database"}, "ground_state": {"method": "r²SCAN", "program": "dft", "energy_above_hull_meV_per_atom": 53, "magnetic_order": "none"}, "notes_on_the_results": {"notes": ["The parameters are for atoms at rest. Velocities are for the γ ray of 73 keV. The splitting has the sign of eQVzz, for the ground level's tabulated quadrupole moment Q of +751 mb (Stone, IAEA, INDC(NDS)-0833, 2021). A site's number counts its element's sites in the structure's order.", "At Ir2, a coarser mesh of k-points changes the quadrupole splitting by 0.02 mm/s.", "By Löwdin's projections in the DFT code, Ir1's d orbitals hold 8.04 electrons, and dxy + dx²−y² − (dxz + dyz)/2 − dz² is −0.12, with z along the axis of Vzz; Ir2's d orbitals hold 8.11 electrons, and dxy + dx²−y² − (dxz + dyz)/2 − dz² is −0.06, with z along the axis of Vzz. These counts move charge from anions to cations, so they compare only between sites with like neighbours, and to about 0.03 electron. A positive imbalance makes Vzz more positive, but uneven p orbitals, which aren't counted, often outweigh it.", "The isomer shift is against Ir metal, from the density at the nucleus by a straight line that is fitted to the measured shifts of 7 sites. So few sites make the known error itself unsure, and five of them are complex ions, which we calculated in salts of our own choice."]}, "run_times": {"this_property": ["r²SCAN single point with electric field gradients (7 atoms, 4,000 k-points): 1.7 min on 4 vCPUs (Intel Xeon).", "r²SCAN single point with electric field gradients on a coarser k-mesh as a check (7 atoms, 1,568 k-points): 49 s on 4 vCPUs (Intel Xeon).", "r²SCAN single point (7 atoms, 864 k-points): 17 s on 4 vCPUs (AMD EPYC).", "Together these used 11 vCPU-minutes."]}}